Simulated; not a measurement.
{"material": "amorphous Ti₀.₆P₀.₄O₂.₂ on 4H-SiC", "family": "amorphous insulators on GaN and silicon carbide", "design": {"channel": "4H-SiC", "host": "Ti", "guest": "P", "share": 0.4, "nitrogen": 0}, "what": "one periodic stack of amorphous Ti₀.₆P₀.₄O₂.₂ and 4H-SiC(0001), with two interfaces", "formula": "Ti18C120H24O78P12Si120", "method": "Quenched from the melt with the learned potential PET-MAD, and partly relaxed in r²SCAN with the channel's inner planes held. The barriers use this stack's line-up, HSE06 edges for the channel, and dielectric-dependent PBE0 edges for the vibrating glass. The channel is two mirrored halves, whose backs are capped with hydrogen and face each other across a gap.", "check_against_measurements": {"summary": "Barriers for holes were compared with 18 photoemission values from three groups, mostly of simple oxides on GaN. A change of insulator within one group's values was 0.63 eV off, against 1.03 eV for predicting no change, but among the metal oxides alone it was hardly better than predicting no change. Barriers for electrons failed the same check (1.6 eV off, no better than no change), and oxynitrides, the interface's own dipole and the other properties are unchecked.", "properties": {"barrier for holes": {"bar": "missed, with an error in a change of 0.63 eV, where 0.5 was allowed and predicting no change gives 1.03", "least_change_taken_as_resolved": "0.65 eV"}}, "failed": {"barrier for electrons": "an error in a change of 1.63 eV, against a bar of 0.50 and 1.60 for predicting no change"}}, "known_limit": "Against 12 measured cases on GaN and SiC, ten of this method's conduction edges were within about 0.8 eV, as often high as low. MgO's was about 3 eV too low, and that of an oxide of Al and Ti 1.5 eV too high. So a change in the barrier for electrons between insulators was no better than predicting none.", "caveats": ["By our own rule, a cell is partly crystallised if its cations' strongest Bragg peak is over half a perfect crystal's. Glassy ones have 0.15 to 0.4 of it, and some lie between.", "The hybrid's gaps of these glasses can miss those of real films by about 2 eV either way. Silica's is 9.9 eV against a measured 8.9 (Afanas'ev and Stesmans, 2000), and MgO's barriers on GaN are 2.3 eV for holes and 0.1 for electrons, against a measured 1.2 and 2.8 (Supardan and colleagues, 2019)."], "quench_ps": 13.8, "partly_crystallised": false, "strongest_bragg_peak_of_the_cations": 0.245, "barriers_ev": {"electrons": 0.521, "holes": 2.263}, "r2scan_gap_at_one_k_point_ev": 0.049, "largest_force_left_ev_angstrom": 0.055, "structure_from_learned_potential": {"lattice_angstrom": [[9.228, 5.328, 0.0], [-9.228, 5.328, 0.0], [0.0, 0.0, 47.614]], "sites_fractional": [["Si", 0.0006, 0.5045, 0.5744], ["Si", 0.1696, 0.8431, 0.5766], ["Si", 0.0028, 0.0058, 0.5754], ["Si", 0.1689, 0.341, 0.5744], ["Si", 0.3318, 0.6683, 0.575], ["Si", 0.3356, 0.1716, 0.5749], ["Si", 0.5012, 0.5062, 0.576], ["Si", 0.6625, 0.8346, 0.5778], ["Si", 0.5013, 0.0044, 0.576], ["Si", 0.6681, 0.3421, 0.5757], ["Si", 0.8372, 0.6697, 0.5759], ["Si", 0.8392, 0.1734, 0.5753], ["C", 0.1674, 0.6731, 0.5627], ["C", 0.3367, 0.0046, 0.562], ["C", 0.1679, 0.1724, 0.5618], ["C", 0.336, 0.5051, 0.5614], ["C", 0.4994, 0.8362, 0.5627], ["C", 0.5012, 0.3393, 0.5625], ["C", 0.6697, 0.6722, 0.5633], ["C", 0.8317, 0.0016, 0.5636], ["C", 0.6695, 0.1723, 0.5634], ["C", 0.8351, 0.5039, 0.5613], ["C", 0.0014, 0.8379, 0.5624], ["C", 0.0011, 0.3382, 0.5613], ["Si", 0.1668, 0.6682, 0.5229], ["Si", 0.3338, 0.0003, 0.5228], ["Si", 0.1669, 0.1676, 0.5227], ["Si", 0.334, 0.5008, 0.5224], ["Si", 0.4999, 0.8336, 0.5231], ["Si", 0.5002, 0.3346, 0.5229], ["Si", 0.6673, 0.668, 0.5234], ["Si", 0.8326, 0.9996, 0.5233], ["Si", 0.6672, 0.1678, 0.5232], ["Si", 0.8335, 0.5006, 0.5225], ["Si", 0.0002, 0.8339, 0.523], ["Si", 0.9998, 0.3339, 0.5223], ["C", 0.1667, 0.5, 0.5096], ["C", 0.3333, 0.8333, 0.5096], ["C", 0.1667, 1.0, 0.5096], ["C", 0.3333, 0.3333, 0.5096], ["C", 0.5, 0.6667, 0.5096], ["C", 0.5, 0.1667, 0.5096], ["C", 0.6667, 0.5, 0.5096], ["C", 0.8333, 0.8333, 0.5096], ["C", 0.6667, 1.0, 0.5096], ["C", 0.8333, 0.3333, 0.5096], ["C", 0.0, 0.6667, 0.5096], ["C", 0.0, 0.1667, 0.5096], ["Si", 0.1667, 0.5, 0.4698], ["Si", 0.3333, 0.8333, 0.4698], ["Si", 0.1667, 1.0, 0.4698], ["Si", 0.3333, 0.3333, 0.4698], ["Si", 0.5, 0.6667, 0.4698], ["Si", 0.5, 0.1667, 0.4698], ["Si", 0.6667, 0.5, 0.4698], ["Si", 0.8333, 0.8333, 0.4698], ["Si", 0.6667, 1.0, 0.4698], ["Si", 0.8333, 0.3333, 0.4698], ["Si", 0.0, 0.6667, 0.4698], ["Si", 0.0, 0.1667, 0.4698], ["C", 0.1667, 0.6667, 0.4565], ["C", 0.3333, 0.0, 0.4565], ["C", 0.1667, 0.1667, 0.4565], ["C", 0.3333, 0.5, 0.4565], ["C", 0.5, 0.8333, 0.4565], ["C", 0.5, 0.3333, 0.4565], ["C", 0.6667, 0.6667, 0.4565], ["C", 0.8333, 0.0, 0.4565], ["C", 0.6667, 0.1667, 0.4565], ["C", 0.8333, 0.5, 0.4565], ["C", 0.0, 0.8333, 0.4565], ["C", 0.0, 0.3333, 0.4565], ["Si", 0.1667, 0.6667, 0.4169], ["Si", 0.3333, 0.0, 0.4169], ["Si", 0.1667, 0.1667, 0.4169], ["Si", 0.3333, 0.5, 0.4169], ["Si", 0.5, 0.8333, 0.4169], ["Si", 0.5, 0.3333, 0.4169], ["Si", 0.6667, 0.6667, 0.4169], ["Si", 0.8333, 0.0, 0.4169], ["Si", 0.6667, 0.1667, 0.4169], ["Si", 0.8333, 0.5, 0.4169], ["Si", 0.0, 0.8333, 0.4169], ["Si", 0.0, 0.3333, 0.4169], ["C", 1.0, 0.5, 0.4038], ["C", 0.1667, 0.8333, 0.4038], ["C", 0.0, 0.0, 0.4038], ["C", 0.1667, 0.3333, 0.4038], ["C", 0.3333, 0.6667, 0.4038], ["C", 0.3333, 0.1667, 0.4038], ["C", 0.5, 0.5, 0.4038], ["C", 0.6667, 0.8333, 0.4038], ["C", 0.5, 1.0, 0.4038], ["C", 0.6667, 0.3333, 0.4038], ["C", 0.8333, 0.6667, 0.4038], ["C", 0.8333, 0.1667, 0.4038], ["Si", 1.0, 0.5, 0.364], ["Si", 0.1667, 0.8333, 0.364], ["Si", 0.0, 0.0, 0.364], ["Si", 0.1667, 0.3333, 0.364], ["Si", 0.3333, 0.6667, 0.364], ["Si", 0.3333, 0.1667, 0.364], ["Si", 0.5, 0.5, 0.364], ["Si", 0.6667, 0.8333, 0.364], ["Si", 0.5, 1.0, 0.364], ["Si", 0.6667, 0.3333, 0.364], ["Si", 0.8333, 0.6667, 0.364], ["Si", 0.8333, 0.1667, 0.364], ["C", 0.1667, 0.6667, 0.3508], ["C", 0.3333, 0.0, 0.3508], ["C", 0.1667, 0.1667, 0.3508], ["C", 0.3333, 0.5, 0.3508], ["C", 0.5, 0.8333, 0.3508], ["C", 0.5, 0.3333, 0.3508], ["C", 0.6667, 0.6667, 0.3508], ["C", 0.8333, 0.0, 0.3508], ["C", 0.6667, 0.1667, 0.3508], ["C", 0.8333, 0.5, 0.3508], ["C", 0.0, 0.8333, 0.3508], ["C", 0.0, 0.3333, 0.3508], ["H", 0.1667, 0.6667, 0.3283], ["H", 0.3333, 0.0, 0.3283], ["H", 0.1667, 0.1667, 0.3283], ["H", 0.3333, 0.5, 0.3283], ["H", 0.5, 0.8333, 0.3283], ["H", 0.5, 0.3333, 0.3283], ["H", 0.6667, 0.6667, 0.3283], ["H", 0.8333, 0.0, 0.3283], ["H", 0.6667, 0.1667, 0.3283], ["H", 0.8333, 0.5, 0.3283], ["H", 0.0, 0.8333, 0.3283], ["H", 0.0, 0.3333, 0.3283], ["Si", 0.9921, 0.4917, 0.9997], ["Si", 0.1629, 0.8344, 0.9995], ["Si", 0.9979, 0.0004, 0.0008], ["Si", 0.1676, 0.3349, 0.9998], ["Si", 0.334, 0.6757, 0.9997], ["Si", 0.3326, 0.168, 0.9987], ["Si", 0.4959, 0.4977, 0.9967], ["Si", 0.6663, 0.838, 0.9989], ["Si", 0.506, 0.008, 0.9992], ["Si", 0.6707, 0.3383, 0.9998], ["Si", 0.8386, 0.6713, 0.999], ["Si", 0.8328, 0.1629, 0.0016], ["C", 0.1612, 0.6639, 0.0123], ["C", 0.3335, 0.0011, 0.0121], ["C", 0.1673, 0.1685, 0.0134], ["C", 0.3341, 0.5054, 0.0122], ["C", 0.5002, 0.8376, 0.0135], ["C", 0.501, 0.3346, 0.0122], ["C", 0.6655, 0.6666, 0.0107], ["C", 0.832, 0.9978, 0.0148], ["C", 0.67, 0.1727, 0.0141], ["C", 0.8341, 0.5027, 0.0138], ["C", 0.0002, 0.8357, 0.0142], ["C", 0.0008, 0.3323, 0.0135], ["Si", 0.1653, 0.6658, 0.0523], ["Si", 0.3334, 0.0004, 0.052], ["Si", 0.1669, 0.1669, 0.0526], ["Si", 0.334, 0.5014, 0.052], ["Si", 0.5002, 0.8341, 0.0526], ["Si", 0.5003, 0.3336, 0.052], ["Si", 0.6661, 0.6664, 0.0514], ["Si", 0.8328, 0.9991, 0.0533], ["Si", 0.6669, 0.1678, 0.0529], ["Si", 0.8335, 0.5005, 0.0528], ["Si", 0.9999, 0.8336, 0.0529], ["Si", 0.0004, 0.3333, 0.0528], ["C", 0.1667, 0.5, 0.066], ["C", 0.3333, 0.8333, 0.066], ["C", 0.1667, 1.0, 0.066], ["C", 0.3333, 0.3333, 0.066], ["C", 0.5, 0.6667, 0.066], ["C", 0.5, 0.1667, 0.066], ["C", 0.6667, 0.5, 0.066], ["C", 0.8333, 0.8333, 0.066], ["C", 0.6667, 1.0, 0.066], ["C", 0.8333, 0.3333, 0.066], ["C", 0.0, 0.6667, 0.066], ["C", 0.0, 0.1667, 0.066], ["Si", 0.1667, 0.5, 0.1058], ["Si", 0.3333, 0.8333, 0.1058], ["Si", 0.1667, 1.0, 0.1058], ["Si", 0.3333, 0.3333, 0.1058], ["Si", 0.5, 0.6667, 0.1058], ["Si", 0.5, 0.1667, 0.1058], ["Si", 0.6667, 0.5, 0.1058], ["Si", 0.8333, 0.8333, 0.1058], ["Si", 0.6667, 1.0, 0.1058], ["Si", 0.8333, 0.3333, 0.1058], ["Si", 0.0, 0.6667, 0.1058], ["Si", 0.0, 0.1667, 0.1058], ["C", 0.1667, 0.6667, 0.119], ["C", 0.3333, 0.0, 0.119], ["C", 0.1667, 0.1667, 0.119], ["C", 0.3333, 0.5, 0.119], ["C", 0.5, 0.8333, 0.119], ["C", 0.5, 0.3333, 0.119], ["C", 0.6667, 0.6667, 0.119], ["C", 0.8333, 0.0, 0.119], ["C", 0.6667, 0.1667, 0.119], ["C", 0.8333, 0.5, 0.119], ["C", 0.0, 0.8333, 0.119], ["C", 0.0, 0.3333, 0.119], ["Si", 0.1667, 0.6667, 0.1587], ["Si", 0.3333, 0.0, 0.1587], ["Si", 0.1667, 0.1667, 0.1587], ["Si", 0.3333, 0.5, 0.1587], ["Si", 0.5, 0.8333, 0.1587], ["Si", 0.5, 0.3333, 0.1587], ["Si", 0.6667, 0.6667, 0.1587], ["Si", 0.8333, 0.0, 0.1587], ["Si", 0.6667, 0.1667, 0.1587], ["Si", 0.8333, 0.5, 0.1587], ["Si", 0.0, 0.8333, 0.1587], ["Si", 0.0, 0.3333, 0.1587], ["C", 1.0, 0.5, 0.1717], ["C", 0.1667, 0.8333, 0.1717], ["C", 0.0, 0.0, 0.1717], ["C", 0.1667, 0.3333, 0.1717], ["C", 0.3333, 0.6667, 0.1717], ["C", 0.3333, 0.1667, 0.1717], ["C", 0.5, 0.5, 0.1717], ["C", 0.6667, 0.8333, 0.1717], ["C", 0.5, 1.0, 0.1717], ["C", 0.6667, 0.3333, 0.1717], ["C", 0.8333, 0.6667, 0.1717], ["C", 0.8333, 0.1667, 0.1717], ["Si", 1.0, 0.5, 0.2115], ["Si", 0.1667, 0.8333, 0.2115], ["Si", 0.0, 0.0, 0.2115], ["Si", 0.1667, 0.3333, 0.2115], ["Si", 0.3333, 0.6667, 0.2115], ["Si", 0.3333, 0.1667, 0.2115], ["Si", 0.5, 0.5, 0.2115], ["Si", 0.6667, 0.8333, 0.2115], ["Si", 0.5, 1.0, 0.2115], ["Si", 0.6667, 0.3333, 0.2115], ["Si", 0.8333, 0.6667, 0.2115], ["Si", 0.8333, 0.1667, 0.2115], ["C", 0.1667, 0.6667, 0.2248], ["C", 0.3333, 0.0, 0.2248], ["C", 0.1667, 0.1667, 0.2248], ["C", 0.3333, 0.5, 0.2248], ["C", 0.5, 0.8333, 0.2248], ["C", 0.5, 0.3333, 0.2248], ["C", 0.6667, 0.6667, 0.2248], ["C", 0.8333, 0.0, 0.2248], ["C", 0.6667, 0.1667, 0.2248], ["C", 0.8333, 0.5, 0.2248], ["C", 0.0, 0.8333, 0.2248], ["C", 0.0, 0.3333, 0.2248], ["H", 0.1667, 0.6667, 0.2472], ["H", 0.3333, 0.0, 0.2472], ["H", 0.1667, 0.1667, 0.2472], ["H", 0.3333, 0.5, 0.2472], ["H", 0.5, 0.8333, 0.2472], ["H", 0.5, 0.3333, 0.2472], ["H", 0.6667, 0.6667, 0.2472], ["H", 0.8333, 0.0, 0.2472], ["H", 0.6667, 0.1667, 0.2472], ["H", 0.8333, 0.5, 0.2472], ["H", 0.0, 0.8333, 0.2472], ["H", 0.0, 0.3333, 0.2472], ["P", 0.756, 0.2699, 0.7208], ["O", 0.8473, 0.6534, 0.6097], ["O", 0.3446, 0.5975, 0.9247], ["O", 0.174, 0.8699, 0.6104], ["O", 0.1255, 0.4273, 0.8946], ["P", 0.872, 0.212, 0.6418], ["O", 0.4784, 0.8674, 0.9243], ["O", 0.2529, 0.0204, 0.8486], ["O", 0.7813, 0.1428, 0.7259], ["Ti", 0.1705, 0.0254, 0.6292], ["O", 0.3399, 0.6043, 0.8719], ["O", 0.0119, 0.5637, 0.7317], ["O", 0.0286, 0.2846, 0.6534], ["O", 0.4802, 0.0954, 0.809], ["Ti", 0.9871, 0.5768, 0.6891], ["O", 0.872, 0.5215, 0.9248], ["O", 0.3156, 0.4991, 0.6542], ["O", 0.1005, 0.5025, 0.8306], ["O", 0.0879, 0.3226, 0.7366], ["O", 0.5038, 0.7917, 0.7516], ["O", 0.9935, 0.071, 0.7595], ["O", 0.3246, 0.0716, 0.6991], ["O", 0.6772, 0.3666, 0.6094], ["Ti", 0.8365, 0.4987, 0.6303], ["O", 0.7768, 0.3546, 0.7489], ["O", 0.8284, 0.1444, 0.9685], ["O", 0.8368, 0.6106, 0.7581], ["O", 0.0017, 0.5053, 0.6093], ["Ti", 0.2098, 0.3095, 0.6733], ["P", 0.2934, 0.5008, 0.8974], ["Ti", 0.6987, 0.7639, 0.6981], ["Ti", 0.9784, 0.0053, 0.9293], ["O", 0.5352, 0.0313, 0.9663], ["Ti", 0.545, 0.6391, 0.7591], ["O", 0.1977, 0.7193, 0.9223], ["Ti", 0.5736, 0.9623, 0.6424], ["O", 0.4658, 0.4688, 0.9635], ["O", 0.7756, 0.2541, 0.928], ["P", 0.4618, 0.068, 0.7001], ["O", 0.2611, 0.2401, 0.7526], ["P", 0.8225, 0.3901, 0.944], ["O", 0.5134, 0.0074, 0.6103], ["P", 0.455, 0.808, 0.7219], ["O", 0.8461, 0.6514, 0.8102], ["O", 0.0195, 0.0155, 0.6095], ["P", 0.7573, 0.638, 0.7848], ["O", 0.1643, 0.3652, 0.6077], ["P", 0.34, 0.739, 0.9337], ["O", 0.6425, 0.6823, 0.6636], ["Ti", 0.9458, 0.1117, 0.7248], ["Ti", 0.0161, 0.6218, 0.8206], ["O", 0.5907, 0.2148, 0.7137], ["O", 0.0784, 0.1471, 0.6989], ["O", 0.9904, 0.8438, 0.9176], ["O", 0.7749, 0.0635, 0.6555], ["P", 0.9132, 0.5154, 0.7563], ["Ti", 0.0961, 0.9459, 0.6999], ["O", 0.9625, 0.4565, 0.9654], ["Ti", 0.1371, 0.5585, 0.8652], ["O", 0.175, 0.3346, 0.9657], ["O", 0.5154, 0.0506, 0.6719], ["P", 0.6107, 0.187, 0.8298], ["Ti", 0.0107, 0.7198, 0.9382], ["O", 0.8803, 0.9068, 0.7098], ["O", 0.3306, 0.1634, 0.6085], ["O", 0.8126, 0.312, 0.6458], ["O", 0.8518, 0.3658, 0.6982], ["O", 0.3269, 0.1795, 0.9647], ["O", 0.8436, 0.5646, 0.6661], ["O", 0.3322, 0.7091, 0.9661], ["O", 0.6359, 0.8264, 0.6122], ["O", 0.9726, 0.5091, 0.784], ["O", 0.0983, 0.5686, 0.6623], ["O", 0.4519, 0.9572, 0.7231], ["O", 0.2623, 0.2116, 0.655], ["O", 0.5939, 0.8547, 0.7031], ["O", 0.1465, 0.1632, 0.9225], ["O", 0.1629, 0.7845, 0.8094], ["O", 0.1464, 0.9746, 0.7418], ["O", 0.5028, 0.526, 0.61], ["O", 0.0545, 0.7665, 0.7003], ["Ti", 0.2998, 0.3086, 0.943], ["O", 0.8644, 0.6768, 0.9657], ["O", 0.8145, 0.0067, 0.9194], ["Ti", 0.5068, 0.6518, 0.637], ["O", 0.0848, 0.9452, 0.6626], ["O", 0.9884, 0.9939, 0.9672], ["O", 0.3144, 0.3895, 0.7084], ["O", 0.6626, 0.8585, 0.9655], ["P", 0.2486, 0.3687, 0.7377], ["Ti", 0.6835, 0.0178, 0.9436], ["O", 0.318, 0.6526, 0.6095], ["O", 0.6094, 0.6275, 0.7255], ["O", 0.7417, 0.7685, 0.7759], ["Ti", 0.2733, 0.9885, 0.8164], ["O", 0.3434, 0.4977, 0.7565], ["O", 0.5962, 0.5179, 0.7829], ["O", 0.6946, 0.3617, 0.9652], ["O", 0.461, 0.7891, 0.6531], ["O", 0.7167, 0.3281, 0.8173], ["O", 0.32, 0.6893, 0.7108], ["P", 0.1434, 0.0795, 0.7624], ["O", 0.1768, 0.0653, 0.7923], ["Ti", 0.1752, 0.5071, 0.6322], ["O", 0.0376, 0.652, 0.8592], ["O", 0.3534, 0.4027, 0.9036], ["O", 0.1488, 0.829, 0.9659], ["O", 0.8638, 0.177, 0.6097]]}, "structure_after_r2scan": {"lattice_angstrom": [[9.228, 5.328, 0.0], [-9.228, 5.328, 0.0], [0.0, 0.0, 47.614]], "sites_fractional": [["Si", 0.9998, 0.4997, 0.5745], ["Si", 0.1687, 0.8374, 0.5761], ["Si", 0.0018, 0.0005, 0.5755], ["Si", 0.1673, 0.3349, 0.5741], ["Si", 0.3301, 0.6625, 0.5753], ["Si", 0.3338, 0.1662, 0.5751], ["Si", 0.5002, 0.5007, 0.5756], ["Si", 0.6616, 0.8301, 0.5779], ["Si", 0.5001, 0.9993, 0.5761], ["Si", 0.667, 0.3365, 0.5758], ["Si", 0.8367, 0.6647, 0.5764], ["Si", 0.8377, 0.1679, 0.5752], ["C", 0.1664, 0.668, 0.5628], ["C", 0.3358, 0.0001, 0.562], ["C", 0.1665, 0.1673, 0.5619], ["C", 0.3345, 0.5002, 0.5614], ["C", 0.4977, 0.8309, 0.563], ["C", 0.4998, 0.3338, 0.5625], ["C", 0.6691, 0.6679, 0.5636], ["C", 0.8308, 0.9969, 0.5636], ["C", 0.6683, 0.1674, 0.5636], ["C", 0.8339, 0.4992, 0.5615], ["C", 0.0, 0.833, 0.5625], ["C", 0.9995, 0.3333, 0.5614], ["Si", 0.1669, 0.6675, 0.5229], ["Si", 0.334, 1.0, 0.5228], ["Si", 0.1669, 0.167, 0.5227], ["Si", 0.334, 0.5003, 0.5225], ["Si", 0.4996, 0.8328, 0.5232], ["Si", 0.5001, 0.3337, 0.5229], ["Si", 0.6677, 0.6676, 0.5235], ["Si", 0.8326, 0.9988, 0.5233], ["Si", 0.6671, 0.1672, 0.5233], ["Si", 0.8336, 0.5001, 0.5225], ["Si", 0.0, 0.8332, 0.523], ["Si", 0.9997, 0.3334, 0.5223], ["C", 0.1667, 0.5, 0.5096], ["C", 0.3333, 0.8333, 0.5096], ["C", 0.1667, 1.0, 0.5096], ["C", 0.3333, 0.3333, 0.5096], ["C", 0.5, 0.6667, 0.5096], ["C", 0.5, 0.1667, 0.5096], ["C", 0.6667, 0.5, 0.5096], ["C", 0.8333, 0.8333, 0.5096], ["C", 0.6667, 1.0, 0.5096], ["C", 0.8333, 0.3333, 0.5096], ["C", 0.0, 0.6667, 0.5096], ["C", 0.0, 0.1667, 0.5096], ["Si", 0.1667, 0.5, 0.4698], ["Si", 0.3333, 0.8333, 0.4698], ["Si", 0.1667, 1.0, 0.4698], ["Si", 0.3333, 0.3333, 0.4698], ["Si", 0.5, 0.6667, 0.4698], ["Si", 0.5, 0.1667, 0.4698], ["Si", 0.6667, 0.5, 0.4698], ["Si", 0.8333, 0.8333, 0.4698], ["Si", 0.6667, 1.0, 0.4698], ["Si", 0.8333, 0.3333, 0.4698], ["Si", 0.0, 0.6667, 0.4698], ["Si", 0.0, 0.1667, 0.4698], ["C", 0.1667, 0.6667, 0.4565], ["C", 0.3333, 0.0, 0.4565], ["C", 0.1667, 0.1667, 0.4565], ["C", 0.3333, 0.5, 0.4565], ["C", 0.5, 0.8333, 0.4565], ["C", 0.5, 0.3333, 0.4565], ["C", 0.6667, 0.6667, 0.4565], ["C", 0.8333, 0.0, 0.4565], ["C", 0.6667, 0.1667, 0.4565], ["C", 0.8333, 0.5, 0.4565], ["C", 0.0, 0.8333, 0.4565], ["C", 0.0, 0.3333, 0.4565], ["Si", 0.1667, 0.6667, 0.4169], ["Si", 0.3333, 0.0, 0.4169], ["Si", 0.1667, 0.1667, 0.4169], ["Si", 0.3333, 0.5, 0.4169], ["Si", 0.5, 0.8333, 0.4169], ["Si", 0.5, 0.3333, 0.4169], ["Si", 0.6667, 0.6667, 0.4169], ["Si", 0.8333, 0.0, 0.4169], ["Si", 0.6667, 0.1667, 0.4169], ["Si", 0.8333, 0.5, 0.4169], ["Si", 0.0, 0.8333, 0.4169], ["Si", 0.0, 0.3333, 0.4169], ["C", 1.0, 0.5, 0.4038], ["C", 0.1667, 0.8333, 0.4038], ["C", 0.0, 0.0, 0.4038], ["C", 0.1667, 0.3333, 0.4038], ["C", 0.3333, 0.6667, 0.4038], ["C", 0.3333, 0.1667, 0.4038], ["C", 0.5, 0.5, 0.4038], ["C", 0.6667, 0.8333, 0.4038], ["C", 0.5, 1.0, 0.4038], ["C", 0.6667, 0.3333, 0.4038], ["C", 0.8333, 0.6667, 0.4038], ["C", 0.8333, 0.1667, 0.4038], ["Si", 1.0, 0.5, 0.364], ["Si", 0.1667, 0.8333, 0.364], ["Si", 0.0, 0.0, 0.364], ["Si", 0.1667, 0.3333, 0.364], ["Si", 0.3333, 0.6667, 0.364], ["Si", 0.3333, 0.1667, 0.364], ["Si", 0.5, 0.5, 0.364], ["Si", 0.6667, 0.8333, 0.364], ["Si", 0.5, 1.0, 0.364], ["Si", 0.6667, 0.3333, 0.364], ["Si", 0.8333, 0.6667, 0.364], ["Si", 0.8333, 0.1667, 0.364], ["C", 0.1667, 0.6667, 0.3508], ["C", 0.3333, 0.0, 0.3508], ["C", 0.1667, 0.1667, 0.3508], ["C", 0.3333, 0.5, 0.3508], ["C", 0.5, 0.8333, 0.3508], ["C", 0.5, 0.3333, 0.3508], ["C", 0.6667, 0.6667, 0.3508], ["C", 0.8333, 0.0, 0.3508], ["C", 0.6667, 0.1667, 0.3508], ["C", 0.8333, 0.5, 0.3508], ["C", 0.0, 0.8333, 0.3508], ["C", 0.0, 0.3333, 0.3508], ["H", 0.1667, 0.6667, 0.3283], ["H", 0.3333, 0.0, 0.3283], ["H", 0.1667, 0.1667, 0.3283], ["H", 0.3333, 0.5, 0.3283], ["H", 0.5, 0.8333, 0.3283], ["H", 0.5, 0.3333, 0.3283], ["H", 0.6667, 0.6667, 0.3283], ["H", 0.8333, 0.0, 0.3283], ["H", 0.6667, 0.1667, 0.3283], ["H", 0.8333, 0.5, 0.3283], ["H", 0.0, 0.8333, 0.3283], ["H", 0.0, 0.3333, 0.3283], ["Si", 0.9921, 0.4907, 0.9997], ["Si", 0.1636, 0.8336, 0.9992], ["Si", 0.9985, 0.9998, 0.0005], ["Si", 0.1675, 0.3335, 0.9996], ["Si", 0.3338, 0.6738, 0.9992], ["Si", 0.3329, 0.1665, 0.9989], ["Si", 0.4955, 0.4963, 0.9966], ["Si", 0.6663, 0.8371, 0.9987], ["Si", 0.5062, 0.0072, 0.9992], ["Si", 0.6707, 0.3375, 0.9998], ["Si", 0.8387, 0.6701, 0.9988], ["Si", 0.8333, 0.1625, 0.0014], ["C", 0.1608, 0.6619, 0.0121], ["C", 0.3325, 0.9988, 0.0122], ["C", 0.1664, 0.1663, 0.0134], ["C", 0.3327, 0.5035, 0.0121], ["C", 0.4984, 0.8349, 0.0134], ["C", 0.5003, 0.3322, 0.0123], ["C", 0.6641, 0.6644, 0.0105], ["C", 0.831, 0.9954, 0.0148], ["C", 0.6688, 0.1708, 0.0141], ["C", 0.8332, 0.501, 0.0138], ["C", 0.9992, 0.8338, 0.0142], ["C", 0.0001, 0.3304, 0.0135], ["Si", 0.1656, 0.6658, 0.0522], ["Si", 0.3337, 0.0003, 0.0521], ["Si", 0.167, 0.1669, 0.0526], ["Si", 0.3342, 0.5015, 0.052], ["Si", 0.5004, 0.8341, 0.0525], ["Si", 0.5007, 0.3338, 0.0521], ["Si", 0.6664, 0.6665, 0.0514], ["Si", 0.8332, 0.9993, 0.0533], ["Si", 0.6674, 0.1681, 0.0529], ["Si", 0.8338, 0.5007, 0.0528], ["Si", 0.0004, 0.8339, 0.0529], ["Si", 0.0007, 0.3333, 0.0528], ["C", 0.1667, 0.5, 0.066], ["C", 0.3333, 0.8333, 0.066], ["C", 0.1667, 1.0, 0.066], ["C", 0.3333, 0.3333, 0.066], ["C", 0.5, 0.6667, 0.066], ["C", 0.5, 0.1667, 0.066], ["C", 0.6667, 0.5, 0.066], ["C", 0.8333, 0.8333, 0.066], ["C", 0.6667, 1.0, 0.066], ["C", 0.8333, 0.3333, 0.066], ["C", 0.0, 0.6667, 0.066], ["C", 0.0, 0.1667, 0.066], ["Si", 0.1667, 0.5, 0.1058], ["Si", 0.3333, 0.8333, 0.1058], ["Si", 0.1667, 1.0, 0.1058], ["Si", 0.3333, 0.3333, 0.1058], ["Si", 0.5, 0.6667, 0.1058], ["Si", 0.5, 0.1667, 0.1058], ["Si", 0.6667, 0.5, 0.1058], ["Si", 0.8333, 0.8333, 0.1058], ["Si", 0.6667, 1.0, 0.1058], ["Si", 0.8333, 0.3333, 0.1058], ["Si", 0.0, 0.6667, 0.1058], ["Si", 0.0, 0.1667, 0.1058], ["C", 0.1667, 0.6667, 0.119], ["C", 0.3333, 0.0, 0.119], ["C", 0.1667, 0.1667, 0.119], ["C", 0.3333, 0.5, 0.119], ["C", 0.5, 0.8333, 0.119], ["C", 0.5, 0.3333, 0.119], ["C", 0.6667, 0.6667, 0.119], ["C", 0.8333, 0.0, 0.119], ["C", 0.6667, 0.1667, 0.119], ["C", 0.8333, 0.5, 0.119], ["C", 0.0, 0.8333, 0.119], ["C", 0.0, 0.3333, 0.119], ["Si", 0.1667, 0.6667, 0.1587], ["Si", 0.3333, 0.0, 0.1587], ["Si", 0.1667, 0.1667, 0.1587], ["Si", 0.3333, 0.5, 0.1587], ["Si", 0.5, 0.8333, 0.1587], ["Si", 0.5, 0.3333, 0.1587], ["Si", 0.6667, 0.6667, 0.1587], ["Si", 0.8333, 0.0, 0.1587], ["Si", 0.6667, 0.1667, 0.1587], ["Si", 0.8333, 0.5, 0.1587], ["Si", 0.0, 0.8333, 0.1587], ["Si", 0.0, 0.3333, 0.1587], ["C", 1.0, 0.5, 0.1717], ["C", 0.1667, 0.8333, 0.1717], ["C", 0.0, 0.0, 0.1717], ["C", 0.1667, 0.3333, 0.1717], ["C", 0.3333, 0.6667, 0.1717], ["C", 0.3333, 0.1667, 0.1717], ["C", 0.5, 0.5, 0.1717], ["C", 0.6667, 0.8333, 0.1717], ["C", 0.5, 1.0, 0.1717], ["C", 0.6667, 0.3333, 0.1717], ["C", 0.8333, 0.6667, 0.1717], ["C", 0.8333, 0.1667, 0.1717], ["Si", 1.0, 0.5, 0.2115], ["Si", 0.1667, 0.8333, 0.2115], ["Si", 0.0, 0.0, 0.2115], ["Si", 0.1667, 0.3333, 0.2115], ["Si", 0.3333, 0.6667, 0.2115], ["Si", 0.3333, 0.1667, 0.2115], ["Si", 0.5, 0.5, 0.2115], ["Si", 0.6667, 0.8333, 0.2115], ["Si", 0.5, 1.0, 0.2115], ["Si", 0.6667, 0.3333, 0.2115], ["Si", 0.8333, 0.6667, 0.2115], ["Si", 0.8333, 0.1667, 0.2115], ["C", 0.1667, 0.6667, 0.2248], ["C", 0.3333, 0.0, 0.2248], ["C", 0.1667, 0.1667, 0.2248], ["C", 0.3333, 0.5, 0.2248], ["C", 0.5, 0.8333, 0.2248], ["C", 0.5, 0.3333, 0.2248], ["C", 0.6667, 0.6667, 0.2248], ["C", 0.8333, 0.0, 0.2248], ["C", 0.6667, 0.1667, 0.2248], ["C", 0.8333, 0.5, 0.2248], ["C", 0.0, 0.8333, 0.2248], ["C", 0.0, 0.3333, 0.2248], ["H", 0.1667, 0.6667, 0.2472], ["H", 0.3333, 0.0, 0.2472], ["H", 0.1667, 0.1667, 0.2472], ["H", 0.3333, 0.5, 0.2472], ["H", 0.5, 0.8333, 0.2472], ["H", 0.5, 0.3333, 0.2472], ["H", 0.6667, 0.6667, 0.2472], ["H", 0.8333, 0.0, 0.2472], ["H", 0.6667, 0.1667, 0.2472], ["H", 0.8333, 0.5, 0.2472], ["H", 0.0, 0.8333, 0.2472], ["H", 0.0, 0.3333, 0.2472], ["P", 0.7412, 0.228, 0.7207], ["O", 0.8467, 0.6447, 0.6102], ["O", 0.3543, 0.6016, 0.9225], ["O", 0.1721, 0.8572, 0.6101], ["O", 0.116, 0.4017, 0.9015], ["P", 0.8688, 0.1968, 0.6418], ["O", 0.4743, 0.8676, 0.924], ["O", 0.1768, 0.9512, 0.8503], ["O", 0.7688, 0.1015, 0.7243], ["Ti", 0.1666, 0.0087, 0.6289], ["O", 0.3027, 0.562, 0.8705], ["O", 0.9963, 0.5248, 0.7331], ["O", 0.0247, 0.2627, 0.6533], ["O", 0.4377, 0.0444, 0.8187], ["Ti", 0.9762, 0.5424, 0.6897], ["O", 0.8703, 0.5168, 0.9246], ["O", 0.311, 0.4763, 0.6544], ["O", 0.0502, 0.4298, 0.8336], ["O", 0.0712, 0.2766, 0.7369], ["O", 0.4902, 0.7475, 0.7518], ["O", 0.9726, 0.0221, 0.7587], ["O", 0.3148, 0.0305, 0.6988], ["O", 0.6757, 0.3565, 0.6097], ["Ti", 0.834, 0.4874, 0.6303], ["O", 0.7639, 0.3072, 0.7498], ["O", 0.8268, 0.1416, 0.9684], ["O", 0.8168, 0.5598, 0.7602], ["O", 0.001, 0.4969, 0.6094], ["Ti", 0.2004, 0.2824, 0.674], ["P", 0.2836, 0.4839, 0.8988], ["Ti", 0.6911, 0.7189, 0.6986], ["Ti", 0.9751, 0.9986, 0.929], ["O", 0.5334, 0.028, 0.9663], ["Ti", 0.5264, 0.5926, 0.7595], ["O", 0.1928, 0.7091, 0.9227], ["Ti", 0.5759, 0.9365, 0.6398], ["O", 0.4635, 0.4641, 0.9636], ["O", 0.7719, 0.2497, 0.9282], ["P", 0.4518, 0.0254, 0.6995], ["O", 0.2405, 0.194, 0.7545], ["P", 0.8203, 0.3867, 0.9441], ["O", 0.5082, 0.995, 0.6104], ["P", 0.4454, 0.7619, 0.7213], ["O", 0.8103, 0.5831, 0.8125], ["O", 0.0176, 0.0049, 0.6097], ["P", 0.7292, 0.5777, 0.7863], ["O", 0.1599, 0.3509, 0.6077], ["P", 0.3386, 0.7345, 0.933], ["O", 0.6329, 0.6448, 0.6638], ["Ti", 0.9302, 0.0673, 0.7235], ["Ti", 0.9819, 0.5611, 0.8225], ["O", 0.5743, 0.1686, 0.7155], ["O", 0.0631, 0.11, 0.6975], ["O", 0.9874, 0.8372, 0.9175], ["O", 0.7712, 0.0482, 0.6553], ["P", 0.8966, 0.4684, 0.7574], ["Ti", 0.0918, 0.9108, 0.6987], ["O", 0.9598, 0.4523, 0.9654], ["Ti", 0.0924, 0.4932, 0.8678], ["O", 0.1732, 0.3296, 0.9655], ["O", 0.5126, 0.0185, 0.6717], ["P", 0.5606, 0.1497, 0.8389], ["Ti", 0.0099, 0.7149, 0.9383], ["O", 0.8721, 0.8644, 0.7091], ["O", 0.3245, 0.1525, 0.6086], ["O", 0.8149, 0.3009, 0.6459], ["O", 0.8325, 0.3306, 0.6986], ["O", 0.3267, 0.1727, 0.9649], ["O", 0.8379, 0.5428, 0.667], ["O", 0.3316, 0.7007, 0.9653], ["O", 0.6344, 0.8209, 0.6126], ["O", 0.9524, 0.4568, 0.7853], ["O", 0.0917, 0.5405, 0.6632], ["O", 0.4358, 0.9075, 0.7216], ["O", 0.2574, 0.1872, 0.6563], ["O", 0.5896, 0.8126, 0.7041], ["O", 0.1443, 0.1545, 0.9227], ["O", 0.1302, 0.7254, 0.8121], ["O", 0.1321, 0.9327, 0.7412], ["O", 0.5, 0.5126, 0.6097], ["O", 0.0556, 0.7329, 0.7002], ["Ti", 0.2976, 0.3003, 0.9436], ["O", 0.8633, 0.6725, 0.9656], ["O", 0.8112, 0.0032, 0.9194], ["Ti", 0.4961, 0.6239, 0.6385], ["O", 0.0787, 0.9153, 0.6618], ["O", 0.9847, 0.9891, 0.9671], ["O", 0.301, 0.3442, 0.7099], ["O", 0.6602, 0.8558, 0.9653], ["P", 0.2314, 0.3224, 0.7388], ["Ti", 0.6808, 0.0146, 0.9434], ["O", 0.3125, 0.6393, 0.61], ["O", 0.5972, 0.584, 0.7264], ["O", 0.7176, 0.712, 0.7787], ["Ti", 0.2264, 0.9285, 0.8198], ["O", 0.3247, 0.4517, 0.7577], ["O", 0.5701, 0.4594, 0.7826], ["O", 0.6929, 0.359, 0.9652], ["O", 0.4627, 0.7672, 0.6538], ["O", 0.6885, 0.268, 0.8245], ["O", 0.3143, 0.6383, 0.7102], ["P", 0.1218, 0.0309, 0.7624], ["O", 0.1489, 0.0086, 0.7923], ["Ti", 0.1711, 0.4908, 0.6321], ["O", 0.0064, 0.5963, 0.8615], ["O", 0.3544, 0.3948, 0.9047], ["O", 0.1488, 0.8264, 0.9657], ["O", 0.8589, 0.1639, 0.6096]]}, "definitions": "The barrier for holes is the channel's valence edge less the insulator's, and that for electrons is the insulator's conduction edge less the channel's. By our own rule, the glass's valence edge passes over one filled level for every 20 anions, which in oxides usually puts it 0.2 to 0.7 eV under the highest, and with nitrogen can put it further. Its conduction edge passes over up to as many empty levels that are spread over fewer than ten atoms.", "run_times": ["r²SCAN and HSE06 on the channel's crystal (8 atoms): 8 s on 16 vCPUs (Intel Xeon).", "melt, quench and vibrations of the glass with PET-MAD, 6 runs (112 atoms): 2,794 to 4,199 s each on 4 vCPUs (AMD EPYC).", "r²SCAN relaxation of the glass in the DFT code, 6 runs (112 atoms): 216 to 617 s each on 16 vCPUs (AMD EPYC, Intel Xeon).", "levels of the glass in the DFT code, once with HSE06 and twice with dielectric-dependent PBE0, 6 runs (112 atoms): 343 to 1,052 s each on 16 vCPUs (AMD EPYC, Intel Xeon).", "melt and quench of the insulator on the channel with PET-MAD, 10 runs (276 atoms): 837 to 1,934 s each on 16 vCPUs (AMD EPYC, Intel Xeon).", "r²SCAN relaxation of the stack in the DFT code, 10 runs (372 atoms): 273 to 814 s each on 16 vCPUs (Intel Xeon)."]}